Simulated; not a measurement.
{"material": "amorphous Si₃N₄", "defect": "Os in place of Si", "method": "These results are calculated by density functional theory, in the hybrid HSE06 unless a key names another functional. The film is modelled by 6 periodic cells, with no surface, which were chosen from 32 for a low energy, a wide gap and few dangling bonds. First learned NEP potentials quenched them from the melt at about 20 K/ps and a chosen density, with springs against gas molecules, and the learned PET-MAD-S 1.6 annealed those. r²SCAN then aged each by keeping whichever of over 100 local disturbances lowered it, and r²SCAN+rVV10 relaxed it to zero stress. Plain r²SCAN then relaxed its atoms once more. Each site is a random Si atom of a cell. The film only relaxes about the defect, and isn't melted or annealed with it, so an impurity that was there during growth may be bonded otherwise. Our plane-wave PAW DFT code relaxed each charge at fixed volume and spin, first in r²SCAN (500 eV) from distorted starts and from the neighbouring charges' structures, and then in HSE06 (450 eV) from the best of those, at Γ. Spin–orbit coupling and zero-point motion are left out. Charged cells have Kumagai and Oba's correction, and vertical levels that of Gake et al., both in our own code, with the film's dielectric constants from perturbation theory in r²SCAN, at Γ in one to three of its cells.", "known_error": "In our tests, mostly on vacancies, H and main-group guests in oxides and nitrides, a site's thermodynamic level in HSE06 moved by 0.05 eV in VASP at the same structures (root mean square), by 0.2 in a cell four times as large, and by 0.2 with 60% more starts, which moved a mean of six sites by 0.1. Most hardly moved, and a few by 1 eV or more. Those starts moved HSE06's vertical levels by 0.4 eV, and formation energies in both HSE06 and r²SCAN by 0.2, apart from two sites in Si₃N₄. Where we compared them, HSE06's gaps of such cells lay from about 1.5 eV under measured ones (SiO₂ and AlN) to about 1 over (Nb₂O₅), so whether a level near an edge is in a real film's gap isn't settled.", "check_against_measurements": "We found no measured level of an identified defect in an amorphous nitride. In HSE06, eleven vertical levels in amorphous oxides were 0.9 eV from measured absorption, photoemission and detrapping energies (root mean square), which misses our bar of 0.6, though an absorption also has the attraction that these leave out. The error in a change was 1.2 eV, against 2.1 for predicting none. HSE06's thermodynamic levels in two silicate glasses failed against redox potentials in melts: under 80% of pairs were in order, and changes were worse than predicting none. A melt compensates each charge and these cells don't, and the errors follow the defect's charge, by about 1 eV for each unit.", "definitions": "A level is the Fermi level at which two relaxed charges are equal in energy, whatever barrier lies between them. A vertical level keeps the atoms of its first charge, and has no attraction between electron and hole. Each method's edges are its own highest filled and lowest empty levels of the same cell with nothing added. They can be tail states, and they and the film's own traps can lie on the miscoordinated atoms that a fast quench leaves. U is the level at which a charge gains an electron less that at which it loses one. It is given only at sites where every carrier is on or beside the defect, and the spin on the Os changes in both steps with no bond between anions made or broken, so its mean needn't be the difference of the mean levels. A carrier counts as spread if under about half of it lies in a sphere of 15 atoms' volume. So small a cell can't hold a shallow, hydrogen-like state. A state with no unpaired electron is spin-restricted. Each method has its own state of each charge, which is the lowest that it found, except that one with a spread carrier has to be 0.7 eV lower to count, and one with a carrier trapped elsewhere 0.5 eV. Charges that weren't tried can be lower, as the film itself can trap further carriers. A bond is any contact within 0.45 Å of the covalent radii's sum that no third atom bridges at over 80°. Formation energies have the Fermi level at the method's own valence edge, and exchange atoms with hcp Os and Si. They leave out what the glass itself gained, where undoing the defect shows a gain. If the Os held all the change, its formal valence would be the charge plus 4. An atom's spin or share is that in its Voronoi cell.", "charges_tried": ["+2", "+1", "0", "−1", "−2"], "site": "2 of 6", "place_angstrom": [3.05, 5.73, 2.02], "bonds_of_the_Si_that_was_there_in_r2scan": "N at 1.83, N at 1.84, N at 1.85, N at 2.00, N at 2.01 Å", "the_host_cells_atoms_by_number_of_bonds_in_r2scan": {"N": {"2": 1, "3": 60, "4": 3}, "Si": {"4": 46, "5": 2}}, "structure_before_relaxing_made_from_the_r2scan_host": {"lattice_angstrom": [[10.619, -0.158, -0.106], [-0.158, 10.69, -0.141], [-0.106, -0.141, 10.479]], "positions_angstrom": {"N1": [0.55, 4.46, 7.62], "N2": [4.6, 6.64, 1.6], "N3": [0.06, 0.04, 9.48], "N4": [8.17, 7.61, 5.54], "N5": [5.01, 1.41, 7.91], "N6": [9.99, 6.92, 7.73], "N7": [3.79, 0.19, 2.84], "N8": [1.54, 6.43, 2.78], "N9": [5.34, 2.45, 2.53], "N10": [9.63, 4.79, 9.61], "N11": [8.57, 9.39, 0.23], "N12": [2.85, 2.61, 3.83], "N13": [8.96, 4.4, 1.33], "N14": [6.06, 8.9, 1.23], "N15": [9.39, 5.34, 3.94], "N16": [0.97, 1.73, 7.36], "N17": [8.9, 1.53, 7.37], "N18": [7.3, 2.91, 9.3], "N19": [1.65, 4.62, 5.12], "N20": [2.07, 8.1, 8.61], "N21": [0.48, 9.07, 1.73], "N22": [0.34, 3.34, 2.8], "N23": [2.88, 5.61, 7.9], "N24": [4.03, 3.67, 6.18], "N25": [1.42, 6.94, 6.08], "N26": [4.28, 9.87, 5.14], "N27": [3.47, 9.45, 0.34], "N28": [5.15, 1.53, 4.97], "N29": [1.36, 10.52, 4.1], "N30": [-0.05, 8.21, 4.43], "N31": [8.09, 2.64, 3.16], "N32": [10.11, 2.69, 4.92], "N33": [9.4, 1.93, 0.3], "N34": [3.03, 3.09, 8.62], "N35": [6.72, 2.96, 6.47], "N36": [8.3, 8.12, 2.8], "N37": [1.63, 1.11, 1.49], "N38": [6.93, 7.29, 7.66], "N39": [3.98, 5.3, 3.74], "N40": [2.85, 8.22, 4.15], "N41": [4.43, 7.19, 9.51], "N42": [4.89, 9.41, 8.45], "N43": [5.58, 4.73, 8.1], "N44": [5.77, 7.71, 4.06], "N45": [2.2, 6.57, 0.4], "N46": [4.1, 1.62, 0.25], "N47": [9.72, 0.06, 5.54], "N48": [6.36, 5.55, 5.37], "N49": [7.35, 0.08, 9.34], "N50": [6.81, -0.2, 6.52], "N51": [6.74, 5.3, 2.7], "N52": [0.83, 9.57, 6.78], "N53": [9.88, 0.44, 2.74], "N54": [7.0, 0.95, 1.13], "N55": [2.98, 3.95, 1.55], "N56": [4.83, 7.48, 6.45], "N57": [7.17, 5.92, -0.07], "N58": [9.87, 6.99, 0.83], "N59": [8.34, 4.55, 7.32], "N60": [5.41, 4.22, 0.36], "N61": [8.78, 9.35, 7.65], "N62": [2.68, 0.18, 8.81], "N63": [6.59, 10.54, 3.47], "N64": [0.72, 2.88, 10.04], "Si65": [0.19, 9.79, 5.16], "Si66": [4.62, 8.1, 0.63], "Si67": [0.58, 10.62, 2.52], "Si68": [3.36, 0.32, 1.18], "Si69": [1.91, 2.86, 2.38], "Si70": [5.16, 2.37, 6.41], "Si71": [6.01, 0.01, 8.06], "Si72": [3.22, 4.07, 4.69], "Si73": [8.54, 7.73, 7.23], "Si74": [5.89, 0.03, 5.09], "Si75": [6.84, 1.52, 2.72], "Si76": [4.31, 8.19, 5.04], "Si77": [7.69, 1.59, 10.31], "Si78": [8.51, -0.06, 6.72], "Si79": [5.98, 5.63, 1.19], "Si80": [5.6, 5.83, 3.87], "Si81": [3.21, 9.35, 9.07], "Si82": [0.13, 4.29, 4.31], "Si83": [1.45, 7.29, 4.33], "Si84": [6.7, 8.83, 2.92], "Si85": [3.69, 1.57, 9.02], "Si86": [9.71, 1.98, 3.33], "Si87": [8.93, 9.93, 9.21], "Si88": [9.95, 3.58, 0.15], "Si89": [8.23, 4.39, 2.87], "Si90": [1.65, 5.39, 6.66], "Si91": [4.47, 3.08, 1.15], "Si92": [3.94, 4.32, 7.79], "Si93": [1.3, 3.11, 8.44], "Si94": [10.22, 1.64, 6.21], "Si95": [6.99, 10.07, 0.37], "Si96": [4.25, 1.71, 3.57], "Si97": [9.39, 8.5, 1.46], "Si98": [9.09, 7.19, 4.14], "Si99": [6.51, 7.19, 5.89], "Si100": [0.37, 1.46, 0.15], "Si101": [1.14, 0.17, 8.07], "Si102": [8.85, 5.76, 0.32], "Si103": [7.93, 2.86, 7.65], "Si104": [2.77, 6.66, 9.3], "Si105": [0.94, 7.31, 1.36], "Si106": [5.31, 7.75, 8.09], "Si107": [6.71, 4.64, 6.7], "Si108": [2.96, 9.94, 4.0], "Si109": [6.38, 4.36, 9.57], "Si110": [0.9, 7.96, 7.35], "Si111": [9.78, 5.19, 8.0], "Os112": [3.05, 5.73, 2.02]}}, "gap_in_hse06_ev": 4.48, "gap_in_r2scan_ev": 3.59, "levels": [{"charges": "+2/+1", "above_valence_edge_in_hse06_ev": 0.46, "below_conduction_edge_in_hse06_ev": 4.02, "above_valence_edge_in_r2scan_ev": 0.07}, {"charges": "+1/0", "above_valence_edge_in_hse06_ev": 1.62, "below_conduction_edge_in_hse06_ev": 2.86, "above_valence_edge_in_r2scan_ev": 1.15}, {"charges": "0/−1", "above_valence_edge_in_hse06_ev": 2.73, "below_conduction_edge_in_hse06_ev": 1.75, "above_valence_edge_in_r2scan_ev": 2.08}, {"charges": "−1/−2", "above_valence_edge_in_hse06_ev": 2.96, "below_conduction_edge_in_hse06_ev": 1.52, "above_valence_edge_in_r2scan_ev": 2.44}], "vertical_levels": [{"from_charge": "+2", "to_charge": "+1", "above_valence_edge_in_hse06_ev": 1.17, "below_conduction_edge_in_hse06_ev": 3.31}, {"from_charge": "+1", "to_charge": "+2", "above_valence_edge_in_hse06_ev": -0.17, "below_conduction_edge_in_hse06_ev": 4.65, "notes_on_hse06": ["Here it lies within the valence band."]}, {"from_charge": "+1", "to_charge": "0", "above_valence_edge_in_hse06_ev": 2.4, "below_conduction_edge_in_hse06_ev": 2.08}, {"from_charge": "0", "to_charge": "+1", "above_valence_edge_in_hse06_ev": 0.83, "below_conduction_edge_in_hse06_ev": 3.64}, {"from_charge": "0", "to_charge": "−1", "above_valence_edge_in_hse06_ev": 3.36, "below_conduction_edge_in_hse06_ev": 1.12}, {"from_charge": "−1", "to_charge": "0", "above_valence_edge_in_hse06_ev": 2.09, "below_conduction_edge_in_hse06_ev": 2.39}, {"from_charge": "−1", "to_charge": "−2", "above_valence_edge_in_hse06_ev": 4.49, "below_conduction_edge_in_hse06_ev": -0.01, "notes_on_hse06": ["Here it lies within the conduction band."]}, {"from_charge": "−2", "to_charge": "−1", "above_valence_edge_in_hse06_ev": 2.38, "below_conduction_edge_in_hse06_ev": 2.1}], "u_by_charge_in_hse06_ev": {"+1": 1.16, "0": 1.11, "−1": 0.23}, "states_in_hse06": [{"charge": "+2", "unpaired_electrons": 0, "carriers": "on or beside the defect", "lowest_of_the_charges_tried_at_fermi_levels": "below 0.46 eV", "formation_energy_in_r2scan_ev": 3.42, "correction_included_in_hse06_ev": 1.2, "bonds_of_the_added_Os": "N at 1.80, N at 1.91, N at 1.97, N at 2.03, N at 2.08 Å", "other_minima": [{"uncorrected_energy_over_this_in_hse06_ev": 0.44, "unpaired_electrons": 2}], "unpaired_electrons_tried_in_either_method": [0, 2], "starts": {"HSE06": 2, "r²SCAN": 15}, "largest_force_ev_per_angstrom": 0.029, "relaxed_positions_of_atoms_that_moved_over_0.15_angstrom": {"Si69": [1.82, 2.71, 2.43], "Si91": [4.6, 2.98, 1.13]}}, {"charge": "+1", "unpaired_electrons": 1, "carriers": "on or beside the defect", "lowest_of_the_charges_tried_at_fermi_levels": "above 0.46 eV and below 1.62 eV", "formation_energy_in_r2scan_ev": 3.49, "correction_included_in_hse06_ev": 0.39, "bonds_of_the_added_Os": "N at 1.91, N at 1.91, N at 1.96, N at 2.08, N at 2.13 Å", "atoms_with_most_spin": [{"atom": "Os112", "spin": 0.59}, {"atom": "N55", "spin": 0.22, "from_the_added_atom_angstrom": 1.9, "bonds": "Si at 1.77, Si at 1.82, Os at 1.91 Å"}], "other_minima": [{"uncorrected_energy_over_this_in_hse06_ev": 0.55, "unpaired_electrons": 3}], "unpaired_electrons_tried_in_either_method": [1, 3], "starts": {"HSE06": 2, "r²SCAN": 10}, "largest_force_ev_per_angstrom": 0.026}, {"charge": "0", "unpaired_electrons": 2, "carriers": "on or beside the defect", "lowest_of_the_charges_tried_at_fermi_levels": "above 1.62 eV and below 2.73 eV", "formation_energy_in_r2scan_ev": 4.64, "bonds_of_the_added_Os": "N at 1.97, N at 2.00, N at 2.05, N at 2.08, N at 2.12 Å", "atoms_with_most_spin": [{"atom": "Os112", "spin": 1.31}, {"atom": "N55", "spin": 0.21, "from_the_added_atom_angstrom": 2.0, "bonds": "Si at 1.74, Si at 1.75, Os at 1.97 Å"}, {"atom": "N8", "spin": 0.1, "from_the_added_atom_angstrom": 2.0, "bonds": "Si at 1.76, Si at 1.77, Os at 2.00 Å"}], "other_minima": [{"uncorrected_energy_over_this_in_hse06_ev": 0.11, "unpaired_electrons": 0}, {"uncorrected_energy_over_this_in_hse06_ev": 0.6, "unpaired_electrons": 4}], "unpaired_electrons_tried_in_either_method": [0, 2, 4], "starts": {"HSE06": 4, "r²SCAN": 14}, "largest_force_ev_per_angstrom": 0.009, "relaxed_positions_of_atoms_that_moved_over_0.15_angstrom": {"N8": [1.34, 6.48, 2.81], "N55": [3.01, 3.77, 1.49]}}, {"charge": "−1", "unpaired_electrons": 1, "carriers": "on or beside the defect", "lowest_of_the_charges_tried_at_fermi_levels": "above 2.73 eV and below 2.96 eV", "formation_energy_in_r2scan_ev": 6.73, "correction_included_in_hse06_ev": 0.03, "bonds_of_the_added_Os": "N at 1.99, N at 2.07, N at 2.09, N at 2.14, N at 2.17 Å", "atoms_with_most_spin": [{"atom": "Os112", "spin": 0.69}], "other_minima": [{"uncorrected_energy_over_this_in_hse06_ev": 0.01, "unpaired_electrons": 3}], "unpaired_electrons_tried_in_either_method": [1, 3, 5], "starts": {"HSE06": 3, "r²SCAN": 15}, "largest_force_ev_per_angstrom": 0.015, "relaxed_positions_of_atoms_that_moved_over_0.15_angstrom": {"N8": [1.29, 6.48, 2.83], "N39": [4.07, 5.27, 3.86], "N45": [2.06, 6.63, 0.33], "N55": [3.0, 3.74, 1.41]}}, {"charge": "−2", "unpaired_electrons": 0, "carriers": "on or beside the defect", "lowest_of_the_charges_tried_at_fermi_levels": "above 2.96 eV", "formation_energy_in_r2scan_ev": 9.17, "correction_included_in_hse06_ev": 0.44, "bonds_of_the_added_Os": "N at 1.98, N at 2.12, N at 2.17, N at 2.17, N at 2.19, Si at 2.32 Å", "other_minima": [{"uncorrected_energy_over_this_in_hse06_ev": 0.19, "unpaired_electrons": 2}, {"uncorrected_energy_over_this_in_hse06_ev": 0.87, "unpaired_electrons": 4, "carriers": "some trapped elsewhere in the film"}], "unpaired_electrons_tried_in_either_method": [0, 2, 4], "starts": {"HSE06": 5, "r²SCAN": 17}, "largest_force_ev_per_angstrom": 0.011, "relaxed_positions_of_atoms_that_moved_over_0.15_angstrom": {"N2": [4.77, 6.63, 1.58], "N8": [1.22, 6.49, 2.88], "N12": [2.92, 2.76, 3.83], "N37": [1.61, 0.78, 1.32], "N39": [4.06, 5.38, 3.92], "N45": [2.05, 6.63, 0.38], "N46": [4.2, 1.48, 0.21], "N55": [3.14, 3.75, 1.26], "N60": [5.58, 4.1, 0.38], "Si69": [2.06, 3.57, 2.52], "Si91": [4.59, 2.94, 1.09], "Os112": [2.9, 5.71, 2.18]}}]}